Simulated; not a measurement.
{"title": "The resistivity that dilute Cl adds to AuAl2", "method": "Plane-wave PAW DFT in our DFT code, at 570 eV with a Fermi–Dirac smearing of 0.1 eV. In a small cell of 81 sites, r²SCAN relaxed each defect from one or more shaken starts with no symmetry, and the lowest end was searched for lower electronic and magnetic states in each functional but LAK, which is run without spin, and only where r²SCAN finds no moment. A moment that gains under 0.01 eV is dropped. That form, and up to two within 0.2 eV of it, were then relaxed with their symmetry held in a large cell of 192 sites at the crystal's own lattice, which chose between them. The resistivity is that of a lone defect in the infinite metal, to all orders in the large cell's self-consistent potential (on 3×3×3 k-points), and is averaged over its equivalent sites and orientations. One at.% is one defect for each 100 of the crystal's atoms. Between the sites, a separate search in that small cell began from the host's own relaxed interstitials, with the guest in the place of a neighbouring host atom. Up to five of its lowest new ends were further starts, and were ranked in the large cell too. One is taken if it's lower by about 0.02 eV or more. PBEsol, RPBE and LAK take the same structure, scaled to their own volume of the crystal. It's the cold, dilute limit, with no phonons, clusters or Kondo effect, and with no spin–orbit coupling unless that is named.", "our tests": "In our r²SCAN tests on about ten symmetric defects in six good metals, a denser mesh or a smearing of 0.04 eV changed the resistivity by at most 2%, and a cell of half the size by at most 4% (or 5% for one very weak scatterer). On 28 impurities' places, about twice as many fresh starts of the same kinds found nothing lower by more than about 0.01 eV, but other kinds of start often did. The functionals' spread is no bound on the error. Every guest between the sites also had a separate search, which began with it in a host atom's place. That found a lower form for about one in twelve, all in compounds, and their records give that form or tell of it. About half of all the guests between the sites also had a wider search in VASP, which led to a form lower than ours for about 4% of them, so some of the rest probably have one too. Where H, B, C, N, O, F, P, S, Cl or Ar stands for a host atom, it was also searched from farther off that site. That found a lower form or pair at about one site in five, as their records say. Other guests had that search only in a few roomy hosts. About 600 of the searched sites also had a wider search in VASP, which led to a still lower form or pair at about 4% of them, so some of the rest probably have one too.", "lab check": "This method passed its lab check on elemental metals. The main method differed from the measured residual resistivities of 67 solutes and vacancies, in 12 elemental metals, by 30% on average, where our limit for passing is 35%. The 6 vacancies were off by a factor of 1.6 on average (5 too high), and the 12 solutes in cobalt by a factor of 1.6 on average (11 too low). The worst was a magnetic solute, too low by a factor of 4.9 in r²SCAN, but within a quarter in three other functionals. The main method differed from 6 less certain values, among them Ru's only two, by a factor of 2.3 on average. We found no measurement for Rh, Ir or a compound.", "host": {"formula": "AuAl2", "structure": "fluorite", "space group": "Fm-3m (225)", "a, b and c in r²SCAN, Å": [6.012, 6.012, 6.012]}, "defects": [{"defect": "Cl as an extra atom that has pushed Au off its site", "the added resistivity in the dilute limit, in µΩ·cm per at.%, as a mean over directions": {"r²SCAN": 19.8, "PBEsol": 19.2, "RPBE": 18.9, "LAK": 19.8}, "the methods' range, as % of their mean": 5, "that resistivity from the small cell, in r²SCAN": {"relaxed": 20.2, "relaxed, with spin–orbit coupling": 24.1}, "the relaxed defect, in r²SCAN": {"nearest atoms' distances from it, Å (and those of their sites in the perfect crystal)": ["2 Al at 2.56 (2.22)", "2 Al at 2.57 (2.23)"], "largest move of a host atom, Å": 2.38, "its distance from the nearest site, which is Au's, Å": 0.84, "host atoms that moved over 1 Å": ["Au by 2.38 Å, to 2.30 Å from the nearest site, which is Al's"], "swelling of the crystal at a fixed number of sites, Å³, from the stress": 27.3, "Bader charge, e": -1.07, "host atoms' median Bader charges, e": {"Al": 1.92, "Au": -3.86}}, "search": {"starts": 5, "of which ended in this form": 1, "next lowest ends, in r²SCAN": [{"eV higher, in the large cell": 0.22, "nearest atoms": {"Al": 2, "Au": 1}, "shortest distance, Å": 2.27}, {"eV higher, in the large cell": 0.32, "nearest atoms": {"Al": 2, "Au": 2}, "shortest distance, Å": 2.27}]}, "doubts": ["Some of these results are doubtful; see the notes after them."], "notes_on_the_results": {"doubts": ["A host atom has moved 2.38 Å from its site, so the method is less reliable for it.", "Spin–orbit coupling, which these values lack, raises the small cell's by 19%."]}}, {"defect": "Cl on the Al site", "the added resistivity in the dilute limit, in µΩ·cm per at.%, as a mean over directions": {"r²SCAN": 15.7, "PBEsol": 15.7, "RPBE": 15.9, "LAK": 15.8}, "the methods' range, as % of their mean": 1, "that resistivity from the small cell, in r²SCAN": {"relaxed": 15.8, "with the host's atoms left on their sites": 15.3, "relaxed, with spin–orbit coupling": 19.9}, "the relaxed defect, in r²SCAN": {"nearest atoms' distances from it, Å (and those of their sites in the perfect crystal)": ["4 Au at 2.75 (2.60)", "6 Al at 3.10 (3.01)"], "largest move of a host atom, Å": 0.15, "swelling of the crystal at a fixed number of sites, Å³, from the stress": 10.4, "Bader charge, e": -0.56, "host atoms' median Bader charges, e": {"Al": 1.91, "Au": -3.82}}, "search": {"starts": 2, "of which ended in this form": 2}, "doubts": ["Some of these results are doubtful; see the notes after them."], "notes_on_the_results": {"doubts": ["Spin–orbit coupling, which these values lack, raises the small cell's by 26%."]}}, {"defect": "Cl on the Au site", "the added resistivity in the dilute limit, in µΩ·cm per at.%, as a mean over directions": {"r²SCAN": 15.8, "PBEsol": 15.3, "RPBE": 15.3, "LAK": 15.9}, "the methods' range, as % of their mean": 4, "that resistivity from the small cell, in r²SCAN": {"relaxed": 15.8, "with the host's atoms left on their sites": 17.6, "relaxed, with spin–orbit coupling": 18.7}, "the relaxed defect, in r²SCAN": {"nearest atoms' distances from it, Å (and those of their sites in the perfect crystal)": ["2 Al at 2.65 (2.35)", "4 Al at 2.95 (2.62)", "2 Al at 3.17 (2.87)"], "largest move of a host atom, Å": 0.33, "distance from the site's middle, Å": 0.31, "swelling of the crystal at a fixed number of sites, Å³, from the stress": 14.9, "Bader charge, e": -1.05, "host atoms' median Bader charges, e": {"Al": 1.91, "Au": -3.84}}, "search": {"starts": 2, "of which ended in this form": 2}, "doubts": ["Some of these results are doubtful; see the notes after them."], "notes_on_the_results": {"doubts": ["Spin–orbit coupling, which these values lack, raises the small cell's by 18%."]}}], "where it sits": {"about": "Each place's energy over the lowest one's, in eV, with any host atom that it replaces returned to the crystal. Vibrations are left out, and this doesn't say how much dissolves. The energies depend on the host's chemical potentials, and are given at the two outer bounds, where one of its own point defects costs nothing. A compound that forms a second phase first can stop an eV or more short of either. A functional is left out if those defects lack it, or if in it they would form by themselves. A place that is lowest at both bounds is lowest at any composition, and otherwise these don't settle it.", "at the bound that is rich in Au": {"as an extra atom that has pushed Au off its site": {"r²SCAN": 1.05, "PBEsol": 1.04, "RPBE": 1.01}, "on the Al site": {"r²SCAN": 0.0, "PBEsol": 0.0, "RPBE": 0.0}, "on the Au site": {"r²SCAN": 1.38, "PBEsol": 1.38, "RPBE": 1.31}}, "at the bound that is rich in Al": {"as an extra atom that has pushed Au off its site": {"r²SCAN": 1.52, "PBEsol": 1.4, "RPBE": 1.23}, "on the Al site": {"r²SCAN": 1.39, "PBEsol": 1.24, "RPBE": 0.98}, "on the Au site": {"r²SCAN": 0.0, "PBEsol": 0.0, "RPBE": 0.0}}, "halfway between those": {"as an extra atom that has pushed Au off its site": {"r²SCAN": 0.59, "PBEsol": 0.6, "RPBE": 0.63}, "on the Al site": {"r²SCAN": 0.0, "PBEsol": 0.0, "RPBE": 0.0}, "on the Au site": {"r²SCAN": 0.0, "PBEsol": 0.07, "RPBE": 0.16}}}, "series": ["The resistivity of Cl between the sites in conductors for wiring", "The resistivity of foreign atoms between the sites of AuAl2", "The resistivity of Cl in place of an atom in conductors for wiring", "The resistivity of foreign atoms on the Al site of AuAl2", "The resistivity of foreign atoms on the Au site of AuAl2"], "structures, in r²SCAN": {"crystal": {"primitive vectors, Å": [[0.0, 3.0062, 3.0062], [3.0062, 0.0, 3.0062], [3.0062, 3.0062, 0.0]], "atoms, Å": ["Al 1.5031 1.5031 1.5031", "Al 4.5093 4.5093 4.5093", "Au 0 0 0"], "supercell, in primitive vectors": [[4, 0, 0], [0, 4, 0], [0, 0, 4]]}, "Cl as an extra atom that has pushed Au off its site": {"place in the crystal, Å": [3.006, 3.002, -0.841], "nearest atoms, from there": ["Cl 0 0 0", "Al 1.694 -1.691 -0.916", "Al -1.694 -1.691 -0.916", "Al -1.694 1.698 -0.916", "Al 1.694 1.698 -0.916", "Au 0 0.003 3.223", "Al -1.724 -1.72 2.532", "Al 1.724 -1.72 2.532", "Al 1.722 1.726 2.531", "Al -1.722 1.726 2.531", "Au 0 -3.041 -2.219", "Au -3.044 0.004 -2.219", "Au 3.044 0.004 -2.219", "Au 0 3.048 -2.218", "Al 1.502 -1.498 -3.734", "Al -1.502 -1.498 -3.734", "Al -1.502 1.506 -3.734", "Al 1.502 1.506 -3.734", "Au -2.99 -2.986 0.812", "Au 2.99 -2.986 0.812", "Au 2.989 2.993 0.813", "Au -2.989 2.993 0.813"]}, "Cl on the Al site": {"place in the crystal, Å": [1.503, 1.503, 1.503], "nearest atoms, from there": ["Cl 0 0 0", "Au -1.587 -1.587 -1.587", "Au 1.587 1.587 -1.587", "Au 1.587 -1.587 1.587", "Au -1.587 1.587 1.587", "Al 0 0 3.101", "Al 0 3.101 0", "Al -3.101 0 0", "Al 3.101 0 0", "Al 0 -3.101 0", "Al 0 0 -3.101", "Al 3.013 3.013 0.024", "Al -3.013 -3.013 0.024", "Al 3.013 0.024 3.013", "Al -0.024 -3.013 3.013", "Al -3.013 0.024 -3.013", "Al -0.024 3.013 -3.013", "Al 0.024 3.013 3.013", "Al -3.013 -0.024 3.013", "Al -3.013 3.013 -0.024", "Al 0.024 -3.013 -3.013", "Al 3.013 -0.024 -3.013", "Al 3.013 -3.013 -0.024"]}, "Cl on the Au site": {"place in the crystal, Å": [0.0, 0.0, 0.0], "nearest atoms, from there": ["Cl 0 0.222 0.222", "Al 1.671 1.677 1.677", "Al -1.671 1.677 1.677", "Al 1.679 -1.682 -1.682", "Al -1.679 -1.682 -1.682", "Al -1.692 -1.693 1.694", "Al -1.692 1.694 -1.693", "Al 1.692 -1.693 1.694", "Al 1.692 1.694 -1.693", "Au -2.998 -2.999 -0.001", "Au -2.998 -0.001 -2.999", "Au 2.998 -0.001 -2.999", "Au 2.998 -2.999 -0.001", "Au 0 -3 -3", "Au 3.004 3.004 0.001", "Au 3.004 0.001 3.004", "Au 0 -3.004 3.003", "Au 0 3.003 -3.004", "Au -3.004 0.001 3.004", "Au -3.004 3.004 0.001", "Au 0 3.014 3.014", "Al 1.499 1.502 4.552", "Al 1.499 4.552 1.502", "Al -1.499 1.502 4.552", "Al -1.499 4.552 1.502"]}}, "run_times": ["r²SCAN relaxation of the perfect crystal in our DFT code (3 atoms): 7 s on 8 vCPUs (Intel Xeon).", "r²SCAN relaxations from several starts, without symmetry, in our DFT code, 4 runs (81 to 82 atoms): 316 to 1,860 s each on 16 vCPUs (AMD EPYC, Intel Xeon 6975P-C).", "r²SCAN relaxation in our DFT code, 4 runs (192 to 193 atoms): 219 to 797 s each on 16 vCPUs (AMD EPYC, AMD EPYC 9755, Intel Xeon 6975P-C).", "r²SCAN relaxation in our DFT code, in which at least one calculation stopped for want of memory: 1,578 s on 16 vCPUs (Intel Xeon).", "r²SCAN relaxation in our DFT code (193 atoms): 29 s on one H100.", "r²SCAN search for lower electronic states in our DFT code, 3 runs (81 to 82 atoms): 285 to 509 s each on 16 vCPUs (AMD EPYC, AMD EPYC 9755, Intel Xeon 6975P-C).", "PBEsol stresses of the perfect crystal, for its volume, in our DFT code (3 atoms): 10 s on 8 vCPUs (AMD EPYC).", "PBEsol search for lower electronic states in our DFT code, 3 runs (81 to 82 atoms): 156 to 300 s each on 16 vCPUs (AMD EPYC, Intel Xeon 6975P-C).", "RPBE stresses of the perfect crystal, for its volume, in our DFT code (3 atoms): 10 s on 8 vCPUs (AMD EPYC).", "RPBE search for lower electronic states in our DFT code, 3 runs (81 to 82 atoms): 235 to 587 s each on 16 vCPUs (Intel Xeon, Intel Xeon 6975P-C).", "r²SCAN residual resistivity in our DFT code, 8 runs (81 to 193 atoms): 142 to 1,395 s each on 16 vCPUs (AMD EPYC 9755, Intel Xeon, Intel Xeon 6975P-C).", "PBEsol residual resistivity in our DFT code, 3 runs (192 to 193 atoms): 172 to 266 s each on 16 vCPUs (AMD EPYC).", "RPBE residual resistivity in our DFT code, 3 runs (192 to 193 atoms): 333 to 513 s each on 16 vCPUs (AMD EPYC 9755, Intel Xeon, Intel Xeon 6975P-C).", "LAK stresses of the perfect crystal, for its volume, in our DFT code (3 atoms): 8 s on 8 vCPUs (AMD EPYC).", "LAK residual resistivity in our DFT code, 3 runs (192 to 193 atoms): 312 to 796 s each on 16 vCPUs (AMD EPYC, Intel Xeon, Intel Xeon Platinum 8259CL).", "r²SCAN+SOC residual resistivity in our DFT code, in which at least one calculation stopped for want of memory, 3 runs: 489 to 1,054 s each on 16 vCPUs (AMD EPYC, AMD EPYC 9755).", "r²SCAN+SOC residual resistivity in our DFT code, 3 runs (81 to 82 atoms): 31 to 37 s each on one H100.", "r²SCAN single point on the perfect supercell in our DFT code, 2 runs (81 to 192 atoms): 22 to 33 s each on 16 vCPUs (AMD EPYC 9755, Intel Xeon).", "PBEsol single point on the perfect supercell in our DFT code (192 atoms): 74 s on 16 vCPUs (Intel Xeon).", "RPBE single point on the perfect supercell in our DFT code (192 atoms): 66 s on 16 vCPUs (Intel Xeon).", "r²SCAN stresses of the perfect crystal, for its volume, in our DFT code (3 atoms): 8 s on 8 vCPUs (AMD EPYC)."]}